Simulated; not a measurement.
{"formula": "Y2SnS", "space_group": "R3m", "property": "orbital make-up of the electronic states", "method": {"name": "r²SCAN, with Löwdin's projections of the states", "program": "our DFT code", "known_error": "In our tests on 61 crystals, our DFT code and VASP agreed within 0.05 eV on a centre and 1 point on a share nine times in ten, but another choice of orbitals often changes a share by 10 to 60% of itself, and typically moves a centre by 0.1 eV, or by 0.3 for an early metal's d and 0.7 for a metal's p."}, "notes": ["Our DFT code projects the states on free atoms' orbitals, made orthogonal by Löwdin's method, and our own script averages over energy, so counts and shares are approximate.", "A shell's centre is the mean energy of the middle 80% of its filled states, over all its element's atoms, and its marks are the means around their 10% and 90% points. Its count includes its share of the bonds, so a formally empty shell has one too.", "Energies are from the Fermi level, and states are counted down to −17 eV. A shell may have gaps between its marks, so its centre is a mean and needn't be a level. Weight in a distant band can pull a mark far out, and the centre too.", "Densities of states are of both spins, and are converged to about 5%, except beside narrow peaks and in dips. Those at the Fermi level are averaged over about 0.1 eV, so beside a steep edge they take in its tail.", "The rest of the states lies in shells that aren't named, such as most elements' outer s, or in no orbital, as between the atoms. Most metals' empty p shells aren't projected on, so their neighbours' counts and shares take in part of that weight.", "The d shell of Y is wide enough to take in part of the neighbours' states, so its weight in the filled states and at the Fermi level can be too high.", "These states are calculated without spin–orbit coupling, which would split Sn 5p."], "values": {"filled_shells": {"Y 4d": {"electrons_per_atom": 2.2, "centre_eV": -2.84, "lower_mark_eV": null, "upper_mark_eV": -0.3}, "Sn 5s": {"electrons_per_atom": 1.5, "centre_eV": -7.33, "lower_mark_eV": -8.6, "upper_mark_eV": -5.1}, "Sn 5p": {"electrons_per_atom": 2.8, "centre_eV": -2.14, "lower_mark_eV": -4.2, "upper_mark_eV": -0.8}, "S 3p": {"electrons_per_atom": 4.5, "centre_eV": -5.32, "lower_mark_eV": -6.1, "upper_mark_eV": -4.5}}, "states_at_the_fermi_level_per_eV_per_atom": 0.55, "mean_states_per_eV_per_atom_in_ranges_from_the_fermi_level": {"−1.5 to 0 eV": 0.41, "−0.3 to 0 eV": 0.53, "0 to 0.3 eV": 0.58, "0 to 1.5 eV": 0.61}, "shares_at_the_fermi_level_percent": {"Y 4d": 71, "Sn 5p": 17, "S 3p": 2, "Sn 5s": 1, "the rest": 9}, "states_at_the_fermi_level_per_eV_per_atom_of_its_element": {"Y 4d": 0.78, "Sn 5s": 0.018, "Sn 5p": 0.38, "S 3p": 0.046}}, "structure": {"cell": {"a": 3.813, "c": 23.712}, "sites": [["Y", "3a", 0, 0, 0], ["Y", "3a", 0, 0, 0.1971], ["Sn", "3a", 0, 0, 0.4312], ["S", "3a", 0, 0, 0.5998]], "relaxed_in": "r²SCAN", "starting_structure": "a calculated one from the Alexandria database"}, "ground_state": {"method": "r²SCAN", "program": "our DFT code", "energy_above_hull_meV_per_atom": 138, "magnetic_order": "none"}, "notes_on_the_results": {"notes": ["Part of Y 4d lies far down, among the s bands, which pull its lower mark down to −8.5 eV, so that isn't given as a value.", "Within 1.5 eV of the Fermi level the density of states, per eV and atom and averaged over about 0.1 eV, is highest (0.84) at +1.15 eV. Within 1.5 eV of the Fermi level it is lowest (0.20) at −1.45 eV."]}, "run_times": {"this_property": ["Our DFT code, r²SCAN single point with density of states (4 atoms, 11×11×11 k-mesh, 20×20×20 k-mesh for the density of states): 19 s on 16 vCPUs (Intel Xeon)."]}}